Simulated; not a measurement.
{"material": "amorphous Nb₀.₆Ta₀.₄O₂.₅ on 4H-SiC", "family": "amorphous insulators on GaN and silicon carbide", "design": {"channel": "4H-SiC", "host": "Nb", "guest": "Ta", "share": 0.4, "nitrogen": 0}, "what": "one periodic stack of amorphous Nb₀.₆Ta₀.₄O₂.₅ and 4H-SiC(0001), with two interfaces", "formula": "Nb17Ta11C120H24O82Si120", "method": "Quenched from the melt with the learned potential PET-MAD, and partly relaxed in r²SCAN with the channel's inner planes held. The barriers use this stack's line-up, HSE06 edges for the channel, and dielectric-dependent PBE0 edges for the vibrating glass. The channel is two mirrored halves, whose backs are capped with hydrogen and face each other across a gap.", "check_against_measurements": {"summary": "Barriers for holes were compared with 18 photoemission values from three groups, mostly of simple oxides on GaN. A change of insulator within one group's values was 0.63 eV off, against 1.03 eV for predicting no change, but among the metal oxides alone it was hardly better than predicting no change. Barriers for electrons failed the same check (1.6 eV off, no better than no change), and oxynitrides, the interface's own dipole and the other properties are unchecked.", "properties": {"barrier for holes": {"bar": "missed, with an error in a change of 0.63 eV, where 0.5 was allowed and predicting no change gives 1.03", "least_change_taken_as_resolved": "0.65 eV"}}, "failed": {"barrier for electrons": "an error in a change of 1.63 eV, against a bar of 0.50 and 1.60 for predicting no change"}}, "known_limit": "Against 12 measured cases on GaN and SiC, ten of this method's conduction edges were within about 0.8 eV, as often high as low. MgO's was about 3 eV too low, and that of an oxide of Al and Ti 1.5 eV too high. So a change in the barrier for electrons between insulators was no better than predicting none.", "caveats": ["By our own rule, a cell is partly crystallised if its cations' strongest Bragg peak is over half a perfect crystal's. Glassy ones have 0.15 to 0.4 of it, and some lie between.", "The hybrid's gaps of these glasses can miss those of real films by about 2 eV either way. Silica's is 9.9 eV against a measured 8.9 (Afanas'ev and Stesmans, 2000), and MgO's barriers on GaN are 2.3 eV for holes and 0.1 for electrons, against a measured 1.2 and 2.8 (Supardan and colleagues, 2019)."], "quench_ps": 13.8, "partly_crystallised": false, "strongest_bragg_peak_of_the_cations": 0.302, "barriers_ev": {"electrons": -0.267, "holes": 2.186}, "r2scan_gap_at_one_k_point_ev": 1.825, "largest_force_left_ev_angstrom": 0.068, "structure_from_learned_potential": {"lattice_angstrom": [[9.228, 5.328, 0.0], [-9.228, 5.328, 0.0], [0.0, 0.0, 47.707]], "sites_fractional": [["Si", 0.9949, 0.5024, 0.5749], ["Si", 0.1642, 0.8371, 0.5738], ["Si", 0.998, 0.0027, 0.5749], ["Si", 0.1772, 0.3483, 0.5774], ["Si", 0.3279, 0.6748, 0.5728], ["Si", 0.3294, 0.1657, 0.5751], ["Si", 0.5028, 0.4986, 0.572], ["Si", 0.6498, 0.8196, 0.5768], ["Si", 0.4992, 0.0092, 0.5738], ["Si", 0.6671, 0.3373, 0.5735], ["Si", 0.8329, 0.6674, 0.5739], ["Si", 0.8269, 0.1679, 0.5767], ["C", 0.1604, 0.6685, 0.5608], ["C", 0.3303, 0.0016, 0.5605], ["C", 0.1652, 0.1735, 0.5625], ["C", 0.3373, 0.5088, 0.5607], ["C", 0.4971, 0.8389, 0.5614], ["C", 0.497, 0.3299, 0.5607], ["C", 0.6669, 0.6673, 0.5606], ["C", 0.8249, 0.9962, 0.5645], ["C", 0.6676, 0.1714, 0.5603], ["C", 0.8318, 0.502, 0.56], ["C", 0.998, 0.8368, 0.561], ["C", 0.001, 0.3351, 0.564], ["Si", 0.1652, 0.6669, 0.5215], ["Si", 0.3328, 0.0004, 0.5215], ["Si", 0.1664, 0.1685, 0.5225], ["Si", 0.3336, 0.5012, 0.5216], ["Si", 0.5001, 0.8345, 0.5219], ["Si", 0.4993, 0.332, 0.5215], ["Si", 0.6671, 0.6674, 0.5215], ["Si", 0.8311, 0.9989, 0.5231], ["Si", 0.6673, 0.1676, 0.5216], ["Si", 0.8331, 0.5001, 0.5213], ["Si", 0.9997, 0.834, 0.5217], ["Si", 0.0003, 0.3332, 0.523], ["C", 0.1667, 0.5, 0.5086], ["C", 0.3333, 0.8333, 0.5086], ["C", 0.1667, 1.0, 0.5086], ["C", 0.3333, 0.3333, 0.5086], ["C", 0.5, 0.6667, 0.5086], ["C", 0.5, 0.1667, 0.5086], ["C", 0.6667, 0.5, 0.5086], ["C", 0.8333, 0.8333, 0.5086], ["C", 0.6667, 1.0, 0.5086], ["C", 0.8333, 0.3333, 0.5086], ["C", 0.0, 0.6667, 0.5086], ["C", 0.0, 0.1667, 0.5086], ["Si", 0.1667, 0.5, 0.4689], ["Si", 0.3333, 0.8333, 0.4689], ["Si", 0.1667, 1.0, 0.4689], ["Si", 0.3333, 0.3333, 0.4689], ["Si", 0.5, 0.6667, 0.4689], ["Si", 0.5, 0.1667, 0.4689], ["Si", 0.6667, 0.5, 0.4689], ["Si", 0.8333, 0.8333, 0.4689], ["Si", 0.6667, 1.0, 0.4689], ["Si", 0.8333, 0.3333, 0.4689], ["Si", 0.0, 0.6667, 0.4689], ["Si", 0.0, 0.1667, 0.4689], ["C", 0.1667, 0.6667, 0.4557], ["C", 0.3333, 0.0, 0.4557], ["C", 0.1667, 0.1667, 0.4557], ["C", 0.3333, 0.5, 0.4557], ["C", 0.5, 0.8333, 0.4557], ["C", 0.5, 0.3333, 0.4557], ["C", 0.6667, 0.6667, 0.4557], ["C", 0.8333, 0.0, 0.4557], ["C", 0.6667, 0.1667, 0.4557], ["C", 0.8333, 0.5, 0.4557], ["C", 0.0, 0.8333, 0.4557], ["C", 0.0, 0.3333, 0.4557], ["Si", 0.1667, 0.6667, 0.4161], ["Si", 0.3333, 0.0, 0.4161], ["Si", 0.1667, 0.1667, 0.4161], ["Si", 0.3333, 0.5, 0.4161], ["Si", 0.5, 0.8333, 0.4161], ["Si", 0.5, 0.3333, 0.4161], ["Si", 0.6667, 0.6667, 0.4161], ["Si", 0.8333, 0.0, 0.4161], ["Si", 0.6667, 0.1667, 0.4161], ["Si", 0.8333, 0.5, 0.4161], ["Si", 0.0, 0.8333, 0.4161], ["Si", 0.0, 0.3333, 0.4161], ["C", 1.0, 0.5, 0.403], ["C", 0.1667, 0.8333, 0.403], ["C", 0.0, 0.0, 0.403], ["C", 0.1667, 0.3333, 0.403], ["C", 0.3333, 0.6667, 0.403], ["C", 0.3333, 0.1667, 0.403], ["C", 0.5, 0.5, 0.403], ["C", 0.6667, 0.8333, 0.403], ["C", 0.5, 1.0, 0.403], ["C", 0.6667, 0.3333, 0.403], ["C", 0.8333, 0.6667, 0.403], ["C", 0.8333, 0.1667, 0.403], ["Si", 1.0, 0.5, 0.3633], ["Si", 0.1667, 0.8333, 0.3633], ["Si", 0.0, 0.0, 0.3633], ["Si", 0.1667, 0.3333, 0.3633], ["Si", 0.3333, 0.6667, 0.3633], ["Si", 0.3333, 0.1667, 0.3633], ["Si", 0.5, 0.5, 0.3633], ["Si", 0.6667, 0.8333, 0.3633], ["Si", 0.5, 1.0, 0.3633], ["Si", 0.6667, 0.3333, 0.3633], ["Si", 0.8333, 0.6667, 0.3633], ["Si", 0.8333, 0.1667, 0.3633], ["C", 0.1667, 0.6667, 0.3501], ["C", 0.3333, 0.0, 0.3501], ["C", 0.1667, 0.1667, 0.3501], ["C", 0.3333, 0.5, 0.3501], ["C", 0.5, 0.8333, 0.3501], ["C", 0.5, 0.3333, 0.3501], ["C", 0.6667, 0.6667, 0.3501], ["C", 0.8333, 0.0, 0.3501], ["C", 0.6667, 0.1667, 0.3501], ["C", 0.8333, 0.5, 0.3501], ["C", 0.0, 0.8333, 0.3501], ["C", 0.0, 0.3333, 0.3501], ["H", 0.1667, 0.6667, 0.3277], ["H", 0.3333, 0.0, 0.3277], ["H", 0.1667, 0.1667, 0.3277], ["H", 0.3333, 0.5, 0.3277], ["H", 0.5, 0.8333, 0.3277], ["H", 0.5, 0.3333, 0.3277], ["H", 0.6667, 0.6667, 0.3277], ["H", 0.8333, 0.0, 0.3277], ["H", 0.6667, 0.1667, 0.3277], ["H", 0.8333, 0.5, 0.3277], ["H", 0.0, 0.8333, 0.3277], ["H", 0.0, 0.3333, 0.3277], ["Si", 0.0028, 0.5034, 0.9991], ["Si", 0.1698, 0.8376, 0.0003], ["Si", 0.0012, 0.0052, 0.0005], ["Si", 0.171, 0.3356, 0.0003], ["Si", 0.3354, 0.6673, 0.9999], ["Si", 0.3316, 0.1674, 0.0006], ["Si", 0.4996, 0.5043, 0.9997], ["Si", 0.6717, 0.8389, 0.9998], ["Si", 0.4982, 0.003, 0.9998], ["Si", 0.6663, 0.3373, 0.9978], ["Si", 0.8353, 0.6704, 0.0017], ["Si", 0.834, 0.1678, 0.0006], ["C", 0.1685, 0.6693, 0.0126], ["C", 0.3339, 0.0027, 0.014], ["C", 0.1671, 0.1687, 0.014], ["C", 0.3344, 0.5023, 0.0139], ["C", 0.5021, 0.8363, 0.0122], ["C", 0.5004, 0.3364, 0.0121], ["C", 0.6674, 0.6695, 0.013], ["C", 0.835, 0.0028, 0.0142], ["C", 0.667, 0.1705, 0.0121], ["C", 0.8345, 0.5014, 0.0124], ["C", 0.0025, 0.8375, 0.0131], ["C", 0.002, 0.3362, 0.0123], ["Si", 0.167, 0.667, 0.0525], ["Si", 0.3334, 0.0004, 0.053], ["Si", 0.1667, 0.167, 0.053], ["Si", 0.3335, 0.5002, 0.053], ["Si", 0.5004, 0.8339, 0.0523], ["Si", 0.5002, 0.3339, 0.0522], ["Si", 0.6664, 0.6671, 0.0527], ["Si", 0.8336, 0.0004, 0.0531], ["Si", 0.6665, 0.1675, 0.0522], ["Si", 0.8333, 0.4996, 0.0524], ["Si", 0.0007, 0.8344, 0.0528], ["Si", 0.0005, 0.334, 0.0524], ["C", 0.1667, 0.5, 0.0659], ["C", 0.3333, 0.8333, 0.0659], ["C", 0.1667, 1.0, 0.0659], ["C", 0.3333, 0.3333, 0.0659], ["C", 0.5, 0.6667, 0.0659], ["C", 0.5, 0.1667, 0.0659], ["C", 0.6667, 0.5, 0.0659], ["C", 0.8333, 0.8333, 0.0659], ["C", 0.6667, 1.0, 0.0659], ["C", 0.8333, 0.3333, 0.0659], ["C", 0.0, 0.6667, 0.0659], ["C", 0.0, 0.1667, 0.0659], ["Si", 0.1667, 0.5, 0.1056], ["Si", 0.3333, 0.8333, 0.1056], ["Si", 0.1667, 1.0, 0.1056], ["Si", 0.3333, 0.3333, 0.1056], ["Si", 0.5, 0.6667, 0.1056], ["Si", 0.5, 0.1667, 0.1056], ["Si", 0.6667, 0.5, 0.1056], ["Si", 0.8333, 0.8333, 0.1056], ["Si", 0.6667, 1.0, 0.1056], ["Si", 0.8333, 0.3333, 0.1056], ["Si", 0.0, 0.6667, 0.1056], ["Si", 0.0, 0.1667, 0.1056], ["C", 0.1667, 0.6667, 0.1188], ["C", 0.3333, 0.0, 0.1188], ["C", 0.1667, 0.1667, 0.1188], ["C", 0.3333, 0.5, 0.1188], ["C", 0.5, 0.8333, 0.1188], ["C", 0.5, 0.3333, 0.1188], ["C", 0.6667, 0.6667, 0.1188], ["C", 0.8333, 0.0, 0.1188], ["C", 0.6667, 0.1667, 0.1188], ["C", 0.8333, 0.5, 0.1188], ["C", 0.0, 0.8333, 0.1188], ["C", 0.0, 0.3333, 0.1188], ["Si", 0.1667, 0.6667, 0.1583], ["Si", 0.3333, 0.0, 0.1583], ["Si", 0.1667, 0.1667, 0.1583], ["Si", 0.3333, 0.5, 0.1583], ["Si", 0.5, 0.8333, 0.1583], ["Si", 0.5, 0.3333, 0.1583], ["Si", 0.6667, 0.6667, 0.1583], ["Si", 0.8333, 0.0, 0.1583], ["Si", 0.6667, 0.1667, 0.1583], ["Si", 0.8333, 0.5, 0.1583], ["Si", 0.0, 0.8333, 0.1583], ["Si", 0.0, 0.3333, 0.1583], ["C", 1.0, 0.5, 0.1714], ["C", 0.1667, 0.8333, 0.1714], ["C", 0.0, 0.0, 0.1714], ["C", 0.1667, 0.3333, 0.1714], ["C", 0.3333, 0.6667, 0.1714], ["C", 0.3333, 0.1667, 0.1714], ["C", 0.5, 0.5, 0.1714], ["C", 0.6667, 0.8333, 0.1714], ["C", 0.5, 1.0, 0.1714], ["C", 0.6667, 0.3333, 0.1714], ["C", 0.8333, 0.6667, 0.1714], ["C", 0.8333, 0.1667, 0.1714], ["Si", 1.0, 0.5, 0.2111], ["Si", 0.1667, 0.8333, 0.2111], ["Si", 0.0, 0.0, 0.2111], ["Si", 0.1667, 0.3333, 0.2111], ["Si", 0.3333, 0.6667, 0.2111], ["Si", 0.3333, 0.1667, 0.2111], ["Si", 0.5, 0.5, 0.2111], ["Si", 0.6667, 0.8333, 0.2111], ["Si", 0.5, 1.0, 0.2111], ["Si", 0.6667, 0.3333, 0.2111], ["Si", 0.8333, 0.6667, 0.2111], ["Si", 0.8333, 0.1667, 0.2111], ["C", 0.1667, 0.6667, 0.2243], ["C", 0.3333, 0.0, 0.2243], ["C", 0.1667, 0.1667, 0.2243], ["C", 0.3333, 0.5, 0.2243], ["C", 0.5, 0.8333, 0.2243], ["C", 0.5, 0.3333, 0.2243], ["C", 0.6667, 0.6667, 0.2243], ["C", 0.8333, 0.0, 0.2243], ["C", 0.6667, 0.1667, 0.2243], ["C", 0.8333, 0.5, 0.2243], ["C", 0.0, 0.8333, 0.2243], ["C", 0.0, 0.3333, 0.2243], ["H", 0.1667, 0.6667, 0.2468], ["H", 0.3333, 0.0, 0.2468], ["H", 0.1667, 0.1667, 0.2468], ["H", 0.3333, 0.5, 0.2468], ["H", 0.5, 0.8333, 0.2468], ["H", 0.5, 0.3333, 0.2468], ["H", 0.6667, 0.6667, 0.2468], ["H", 0.8333, 0.0, 0.2468], ["H", 0.6667, 0.1667, 0.2468], ["H", 0.8333, 0.5, 0.2468], ["H", 0.0, 0.8333, 0.2468], ["H", 0.0, 0.3333, 0.2468], ["O", 0.5958, 0.8774, 0.8596], ["Nb", 0.059, 0.9925, 0.7418], ["O", 0.4601, 0.705, 0.6596], ["O", 0.1483, 0.939, 0.8085], ["O", 0.8306, 0.3248, 0.9249], ["O", 0.1873, 0.5002, 0.9215], ["O", 0.3083, 0.7003, 0.7744], ["O", 0.317, 0.6759, 0.6074], ["O", 0.0001, 0.0198, 0.966], ["O", 0.4733, 0.2583, 0.7684], ["O", 0.7408, 0.2057, 0.8425], ["Nb", 0.3712, 0.5404, 0.9377], ["O", 0.6288, 0.3198, 0.7167], ["Ta", 0.7521, 0.2596, 0.7293], ["O", 0.4723, 0.0059, 0.8742], ["O", 0.1855, 0.1409, 0.765], ["Nb", 0.5209, 0.8755, 0.8952], ["O", 0.7917, 0.3485, 0.6536], ["O", 0.5783, 0.5593, 0.7106], ["O", 0.7948, 0.1604, 0.7029], ["O", 0.3138, 0.1529, 0.9664], ["O", 0.9899, 0.6612, 0.918], ["Ta", 0.1434, 0.5517, 0.8018], ["O", 0.1476, 0.9555, 0.7125], ["O", 0.2929, 0.9252, 0.6618], ["O", 0.4078, 0.467, 0.7585], ["O", 0.7325, 0.5997, 0.6592], ["Nb", 0.9103, 0.6147, 0.7532], ["O", 0.0122, 0.9991, 0.6094], ["O", 0.48, 0.6867, 0.9113], ["Nb", 0.4212, 0.8609, 0.6745], ["O", 0.4775, 0.0023, 0.966], ["O", 0.3012, 0.2509, 0.8119], ["O", 0.839, 0.8567, 0.918], ["O", 0.7002, 0.3614, 0.8818], ["O", 0.2258, 0.3984, 0.6107], ["O", 0.5107, 0.2225, 0.6565], ["O", 0.0296, 0.8758, 0.6607], ["O", 0.1953, 0.0292, 0.9212], ["O", 0.312, 0.1481, 0.6088], ["Nb", 0.0775, 0.7803, 0.8354], ["O", 0.8352, 0.6555, 0.6077], ["O", 0.0082, 0.6286, 0.6599], ["O", 0.2111, 0.1568, 0.659], ["O", 0.1621, 0.8492, 0.6079], ["Nb", 0.1026, 0.7819, 0.6868], ["O", 0.3739, 0.2828, 0.7107], ["O", 0.5914, 0.7596, 0.6089], ["O", 0.3391, 0.6534, 0.9658], ["O", 0.9913, 0.4253, 0.8252], ["Nb", 0.2735, 0.3747, 0.7872], ["Ta", 0.8547, 0.5289, 0.6354], ["O", 0.9931, 0.4685, 0.8823], ["Ta", 0.6127, 0.6488, 0.6775], ["Nb", 0.4653, 0.8783, 0.7699], ["O", 0.3292, 0.3524, 0.9208], ["Nb", 0.7111, 0.9625, 0.7208], ["O", 0.0067, 0.1532, 0.9216], ["O", 0.1142, 0.8632, 0.8673], ["O", 0.5078, 0.9273, 0.7085], ["O", 0.8329, 0.1519, 0.9665], ["Ta", 0.5203, 0.3926, 0.7404], ["O", 0.1077, 0.3831, 0.7774], ["O", 0.9797, 0.5093, 0.6087], ["Nb", 0.6535, 0.3295, 0.9218], ["O", 0.6768, 0.3467, 0.6078], ["O", 0.712, 0.8443, 0.6909], ["O", 0.961, 0.6717, 0.7155], ["O", 0.4512, 0.0983, 0.822], ["O", 0.6822, 0.0024, 0.9156], ["O", 0.5478, 0.9258, 0.8051], ["O", 0.5073, 0.0402, 0.6071], ["O", 0.9041, 0.4289, 0.7441], ["O", 0.6631, 0.3463, 0.9636], ["Nb", 0.325, 0.0987, 0.7951], ["O", 0.0238, 0.6257, 0.7848], ["O", 0.5041, 0.4898, 0.6062], ["O", 0.0091, 0.5082, 0.9647], ["O", 0.2064, 0.7102, 0.8301], ["O", 0.6725, 0.5263, 0.9195], ["Ta", 0.831, 0.0147, 0.9407], ["O", 0.8865, 0.599, 0.8417], ["Ta", 0.4084, 0.5788, 0.6236], ["O", 0.4871, 0.1587, 0.9211], ["O", 0.963, 0.82, 0.7609], ["O", 0.344, 0.8463, 0.9161], ["O", 0.3626, 0.9794, 0.7677], ["O", 0.6964, 0.8575, 0.9658], ["O", 0.7994, 0.1684, 0.6106], ["Ta", 0.3908, 0.2802, 0.6717], ["O", 0.5949, 0.0144, 0.6573], ["O", 0.3047, 0.5167, 0.813], ["O", 0.2404, 0.7274, 0.6955], ["O", 0.8417, 0.6808, 0.9673], ["O", 0.713, 0.5302, 0.7576], ["Ta", 0.0129, 0.4952, 0.9245], ["O", 0.6672, 0.0964, 0.752], ["O", 0.1812, 0.8482, 0.9659], ["O", 0.4335, 0.4695, 0.6588], ["Nb", 0.1835, 0.1839, 0.9375], ["Ta", 0.5709, 0.0324, 0.8402], ["Nb", 0.3262, 0.9751, 0.9391], ["O", 0.1901, 0.3348, 0.9663], ["Nb", 0.8579, 0.4184, 0.855], ["O", 0.6, 0.8321, 0.7489], ["O", 0.9075, 0.0249, 0.732], ["Nb", 0.1528, 0.9891, 0.6319], ["O", 0.4939, 0.5195, 0.9655], ["Ta", 0.6512, 0.1756, 0.634], ["Nb", 0.839, 0.6934, 0.9291]]}, "structure_after_r2scan": {"lattice_angstrom": [[9.228, 5.328, 0.0], [-9.228, 5.328, 0.0], [0.0, 0.0, 47.707]], "sites_fractional": [["Si", 0.9961, 0.4979, 0.574], ["Si", 0.1646, 0.8336, 0.5735], ["Si", 0.9961, 0.9984, 0.5743], ["Si", 0.1767, 0.3439, 0.5772], ["Si", 0.3282, 0.6711, 0.5728], ["Si", 0.3278, 0.161, 0.5752], ["Si", 0.5036, 0.4952, 0.5719], ["Si", 0.6497, 0.8162, 0.5763], ["Si", 0.4989, 0.0048, 0.5735], ["Si", 0.6674, 0.3331, 0.5736], ["Si", 0.8331, 0.6627, 0.5741], ["Si", 0.8274, 0.1635, 0.5759], ["C", 0.161, 0.6655, 0.5608], ["C", 0.3305, 0.9986, 0.5606], ["C", 0.1643, 0.1694, 0.5627], ["C", 0.3375, 0.5053, 0.5608], ["C", 0.4969, 0.8356, 0.5612], ["C", 0.4966, 0.3259, 0.5611], ["C", 0.6679, 0.664, 0.5606], ["C", 0.8245, 0.9927, 0.5641], ["C", 0.6674, 0.1677, 0.5604], ["C", 0.8319, 0.498, 0.56], ["C", 0.9977, 0.8332, 0.5611], ["C", 0.001, 0.3311, 0.5636], ["Si", 0.1655, 0.6666, 0.5214], ["Si", 0.3328, 0.9999, 0.5215], ["Si", 0.1663, 0.1677, 0.5225], ["Si", 0.3339, 0.5008, 0.5215], ["Si", 0.4999, 0.834, 0.5217], ["Si", 0.4992, 0.3312, 0.5216], ["Si", 0.6674, 0.6668, 0.5215], ["Si", 0.8309, 0.9981, 0.5228], ["Si", 0.6672, 0.1671, 0.5215], ["Si", 0.833, 0.4995, 0.5213], ["Si", 0.9995, 0.8332, 0.5217], ["Si", 0.0003, 0.3323, 0.5227], ["C", 0.1667, 0.5, 0.5086], ["C", 0.3333, 0.8333, 0.5086], ["C", 0.1667, 1.0, 0.5086], ["C", 0.3333, 0.3333, 0.5086], ["C", 0.5, 0.6667, 0.5086], ["C", 0.5, 0.1667, 0.5086], ["C", 0.6667, 0.5, 0.5086], ["C", 0.8333, 0.8333, 0.5086], ["C", 0.6667, 1.0, 0.5086], ["C", 0.8333, 0.3333, 0.5086], ["C", 0.0, 0.6667, 0.5086], ["C", 0.0, 0.1667, 0.5086], ["Si", 0.1667, 0.5, 0.4689], ["Si", 0.3333, 0.8333, 0.4689], ["Si", 0.1667, 1.0, 0.4689], ["Si", 0.3333, 0.3333, 0.4689], ["Si", 0.5, 0.6667, 0.4689], ["Si", 0.5, 0.1667, 0.4689], ["Si", 0.6667, 0.5, 0.4689], ["Si", 0.8333, 0.8333, 0.4689], ["Si", 0.6667, 1.0, 0.4689], ["Si", 0.8333, 0.3333, 0.4689], ["Si", 0.0, 0.6667, 0.4689], ["Si", 0.0, 0.1667, 0.4689], ["C", 0.1667, 0.6667, 0.4557], ["C", 0.3333, 0.0, 0.4557], ["C", 0.1667, 0.1667, 0.4557], ["C", 0.3333, 0.5, 0.4557], ["C", 0.5, 0.8333, 0.4557], ["C", 0.5, 0.3333, 0.4557], ["C", 0.6667, 0.6667, 0.4557], ["C", 0.8333, 0.0, 0.4557], ["C", 0.6667, 0.1667, 0.4557], ["C", 0.8333, 0.5, 0.4557], ["C", 0.0, 0.8333, 0.4557], ["C", 0.0, 0.3333, 0.4557], ["Si", 0.1667, 0.6667, 0.4161], ["Si", 0.3333, 0.0, 0.4161], ["Si", 0.1667, 0.1667, 0.4161], ["Si", 0.3333, 0.5, 0.4161], ["Si", 0.5, 0.8333, 0.4161], ["Si", 0.5, 0.3333, 0.4161], ["Si", 0.6667, 0.6667, 0.4161], ["Si", 0.8333, 0.0, 0.4161], ["Si", 0.6667, 0.1667, 0.4161], ["Si", 0.8333, 0.5, 0.4161], ["Si", 0.0, 0.8333, 0.4161], ["Si", 0.0, 0.3333, 0.4161], ["C", 1.0, 0.5, 0.403], ["C", 0.1667, 0.8333, 0.403], ["C", 0.0, 0.0, 0.403], ["C", 0.1667, 0.3333, 0.403], ["C", 0.3333, 0.6667, 0.403], ["C", 0.3333, 0.1667, 0.403], ["C", 0.5, 0.5, 0.403], ["C", 0.6667, 0.8333, 0.403], ["C", 0.5, 1.0, 0.403], ["C", 0.6667, 0.3333, 0.403], ["C", 0.8333, 0.6667, 0.403], ["C", 0.8333, 0.1667, 0.403], ["Si", 1.0, 0.5, 0.3633], ["Si", 0.1667, 0.8333, 0.3633], ["Si", 0.0, 0.0, 0.3633], ["Si", 0.1667, 0.3333, 0.3633], ["Si", 0.3333, 0.6667, 0.3633], ["Si", 0.3333, 0.1667, 0.3633], ["Si", 0.5, 0.5, 0.3633], ["Si", 0.6667, 0.8333, 0.3633], ["Si", 0.5, 1.0, 0.3633], ["Si", 0.6667, 0.3333, 0.3633], ["Si", 0.8333, 0.6667, 0.3633], ["Si", 0.8333, 0.1667, 0.3633], ["C", 0.1667, 0.6667, 0.3501], ["C", 0.3333, 0.0, 0.3501], ["C", 0.1667, 0.1667, 0.3501], ["C", 0.3333, 0.5, 0.3501], ["C", 0.5, 0.8333, 0.3501], ["C", 0.5, 0.3333, 0.3501], ["C", 0.6667, 0.6667, 0.3501], ["C", 0.8333, 0.0, 0.3501], ["C", 0.6667, 0.1667, 0.3501], ["C", 0.8333, 0.5, 0.3501], ["C", 0.0, 0.8333, 0.3501], ["C", 0.0, 0.3333, 0.3501], ["H", 0.1667, 0.6667, 0.3277], ["H", 0.3333, 0.0, 0.3277], ["H", 0.1667, 0.1667, 0.3277], ["H", 0.3333, 0.5, 0.3277], ["H", 0.5, 0.8333, 0.3277], ["H", 0.5, 0.3333, 0.3277], ["H", 0.6667, 0.6667, 0.3277], ["H", 0.8333, 0.0, 0.3277], ["H", 0.6667, 0.1667, 0.3277], ["H", 0.8333, 0.5, 0.3277], ["H", 0.0, 0.8333, 0.3277], ["H", 0.0, 0.3333, 0.3277], ["Si", 0.0028, 0.5012, 0.9994], ["Si", 0.17, 0.8351, 0.0003], ["Si", 0.0014, 0.0031, 0.0008], ["Si", 0.1715, 0.3337, 0.0004], ["Si", 0.3355, 0.6647, 0.0001], ["Si", 0.3317, 0.1647, 0.0006], ["Si", 0.5002, 0.5017, 0.0003], ["Si", 0.6717, 0.8367, 0.0002], ["Si", 0.4985, 0.0011, 0.0001], ["Si", 0.6662, 0.3343, 0.9978], ["Si", 0.8351, 0.668, 0.0015], ["Si", 0.834, 0.1657, 0.0008], ["C", 0.1687, 0.6672, 0.0127], ["C", 0.3339, 0.0007, 0.0141], ["C", 0.1675, 0.1668, 0.014], ["C", 0.3347, 0.5002, 0.0141], ["C", 0.5021, 0.8344, 0.0123], ["C", 0.5006, 0.3338, 0.0121], ["C", 0.6679, 0.6677, 0.0131], ["C", 0.8353, 0.0012, 0.0143], ["C", 0.6674, 0.1686, 0.0122], ["C", 0.8343, 0.4995, 0.0122], ["C", 0.0023, 0.8352, 0.0129], ["C", 0.0023, 0.3342, 0.0123], ["Si", 0.167, 0.6667, 0.0525], ["Si", 0.3333, 1.0, 0.0531], ["Si", 0.1667, 0.1666, 0.0531], ["Si", 0.3334, 0.4998, 0.0531], ["Si", 0.5003, 0.8335, 0.0524], ["Si", 0.5001, 0.3333, 0.0523], ["Si", 0.6665, 0.6668, 0.0528], ["Si", 0.8336, 0.0001, 0.0532], ["Si", 0.6665, 0.1672, 0.0523], ["Si", 0.8331, 0.4992, 0.0524], ["Si", 0.0007, 0.834, 0.0528], ["Si", 0.0006, 0.3335, 0.0524], ["C", 0.1667, 0.5, 0.0659], ["C", 0.3333, 0.8333, 0.0659], ["C", 0.1667, 1.0, 0.0659], ["C", 0.3333, 0.3333, 0.0659], ["C", 0.5, 0.6667, 0.0659], ["C", 0.5, 0.1667, 0.0659], ["C", 0.6667, 0.5, 0.0659], ["C", 0.8333, 0.8333, 0.0659], ["C", 0.6667, 1.0, 0.0659], ["C", 0.8333, 0.3333, 0.0659], ["C", 0.0, 0.6667, 0.0659], ["C", 0.0, 0.1667, 0.0659], ["Si", 0.1667, 0.5, 0.1056], ["Si", 0.3333, 0.8333, 0.1056], ["Si", 0.1667, 1.0, 0.1056], ["Si", 0.3333, 0.3333, 0.1056], ["Si", 0.5, 0.6667, 0.1056], ["Si", 0.5, 0.1667, 0.1056], ["Si", 0.6667, 0.5, 0.1056], ["Si", 0.8333, 0.8333, 0.1056], ["Si", 0.6667, 1.0, 0.1056], ["Si", 0.8333, 0.3333, 0.1056], ["Si", 0.0, 0.6667, 0.1056], ["Si", 0.0, 0.1667, 0.1056], ["C", 0.1667, 0.6667, 0.1188], ["C", 0.3333, 0.0, 0.1188], ["C", 0.1667, 0.1667, 0.1188], ["C", 0.3333, 0.5, 0.1188], ["C", 0.5, 0.8333, 0.1188], ["C", 0.5, 0.3333, 0.1188], ["C", 0.6667, 0.6667, 0.1188], ["C", 0.8333, 0.0, 0.1188], ["C", 0.6667, 0.1667, 0.1188], ["C", 0.8333, 0.5, 0.1188], ["C", 0.0, 0.8333, 0.1188], ["C", 0.0, 0.3333, 0.1188], ["Si", 0.1667, 0.6667, 0.1583], ["Si", 0.3333, 0.0, 0.1583], ["Si", 0.1667, 0.1667, 0.1583], ["Si", 0.3333, 0.5, 0.1583], ["Si", 0.5, 0.8333, 0.1583], ["Si", 0.5, 0.3333, 0.1583], ["Si", 0.6667, 0.6667, 0.1583], ["Si", 0.8333, 0.0, 0.1583], ["Si", 0.6667, 0.1667, 0.1583], ["Si", 0.8333, 0.5, 0.1583], ["Si", 0.0, 0.8333, 0.1583], ["Si", 0.0, 0.3333, 0.1583], ["C", 1.0, 0.5, 0.1714], ["C", 0.1667, 0.8333, 0.1714], ["C", 0.0, 0.0, 0.1714], ["C", 0.1667, 0.3333, 0.1714], ["C", 0.3333, 0.6667, 0.1714], ["C", 0.3333, 0.1667, 0.1714], ["C", 0.5, 0.5, 0.1714], ["C", 0.6667, 0.8333, 0.1714], ["C", 0.5, 1.0, 0.1714], ["C", 0.6667, 0.3333, 0.1714], ["C", 0.8333, 0.6667, 0.1714], ["C", 0.8333, 0.1667, 0.1714], ["Si", 1.0, 0.5, 0.2111], ["Si", 0.1667, 0.8333, 0.2111], ["Si", 0.0, 0.0, 0.2111], ["Si", 0.1667, 0.3333, 0.2111], ["Si", 0.3333, 0.6667, 0.2111], ["Si", 0.3333, 0.1667, 0.2111], ["Si", 0.5, 0.5, 0.2111], ["Si", 0.6667, 0.8333, 0.2111], ["Si", 0.5, 1.0, 0.2111], ["Si", 0.6667, 0.3333, 0.2111], ["Si", 0.8333, 0.6667, 0.2111], ["Si", 0.8333, 0.1667, 0.2111], ["C", 0.1667, 0.6667, 0.2243], ["C", 0.3333, 0.0, 0.2243], ["C", 0.1667, 0.1667, 0.2243], ["C", 0.3333, 0.5, 0.2243], ["C", 0.5, 0.8333, 0.2243], ["C", 0.5, 0.3333, 0.2243], ["C", 0.6667, 0.6667, 0.2243], ["C", 0.8333, 0.0, 0.2243], ["C", 0.6667, 0.1667, 0.2243], ["C", 0.8333, 0.5, 0.2243], ["C", 0.0, 0.8333, 0.2243], ["C", 0.0, 0.3333, 0.2243], ["H", 0.1667, 0.6667, 0.2468], ["H", 0.3333, 0.0, 0.2468], ["H", 0.1667, 0.1667, 0.2468], ["H", 0.3333, 0.5, 0.2468], ["H", 0.5, 0.8333, 0.2468], ["H", 0.5, 0.3333, 0.2468], ["H", 0.6667, 0.6667, 0.2468], ["H", 0.8333, 0.0, 0.2468], ["H", 0.6667, 0.1667, 0.2468], ["H", 0.8333, 0.5, 0.2468], ["H", 0.0, 0.8333, 0.2468], ["H", 0.0, 0.3333, 0.2468], ["O", 0.6217, 0.8632, 0.8628], ["Nb", 0.0674, 0.9538, 0.7439], ["O", 0.4692, 0.6862, 0.6598], ["O", 0.1666, 0.9086, 0.8091], ["O", 0.8322, 0.3182, 0.9258], ["O", 0.1874, 0.4935, 0.9222], ["O", 0.3246, 0.662, 0.7758], ["O", 0.3176, 0.6683, 0.6074], ["O", 0.0013, 0.0174, 0.9661], ["O", 0.4862, 0.2224, 0.7674], ["O", 0.7519, 0.1779, 0.8442], ["Nb", 0.3674, 0.5272, 0.9391], ["O", 0.6356, 0.2785, 0.7164], ["Ta", 0.7603, 0.2212, 0.73], ["O", 0.4648, 0.9645, 0.8715], ["O", 0.1971, 0.106, 0.7665], ["Nb", 0.524, 0.8562, 0.8962], ["O", 0.7938, 0.3312, 0.6534], ["O", 0.5859, 0.5263, 0.7102], ["O", 0.8064, 0.1234, 0.7037], ["O", 0.3136, 0.1479, 0.9664], ["O", 0.9895, 0.6539, 0.9182], ["Ta", 0.1535, 0.5094, 0.8033], ["O", 0.151, 0.919, 0.714], ["O", 0.3064, 0.9096, 0.6655], ["O", 0.4214, 0.4319, 0.7592], ["O", 0.7367, 0.5753, 0.6591], ["Nb", 0.9261, 0.5755, 0.7527], ["O", 0.0017, 0.9907, 0.6094], ["O", 0.4813, 0.6713, 0.9123], ["Nb", 0.4344, 0.8433, 0.6759], ["O", 0.4796, 0.0011, 0.9662], ["O", 0.3253, 0.2207, 0.8125], ["O", 0.8367, 0.8497, 0.9184], ["O", 0.7066, 0.3439, 0.8818], ["O", 0.2265, 0.3915, 0.6105], ["O", 0.5096, 0.2022, 0.6555], ["O", 0.0433, 0.8576, 0.6607], ["O", 0.1942, 0.0211, 0.9213], ["O", 0.3063, 0.1392, 0.6092], ["Nb", 0.0899, 0.7443, 0.8344], ["O", 0.8371, 0.6452, 0.608], ["O", 0.0108, 0.6066, 0.6596], ["O", 0.2063, 0.1377, 0.6599], ["O", 0.1623, 0.8435, 0.608], ["Nb", 0.1172, 0.7563, 0.6852], ["O", 0.3816, 0.2517, 0.7108], ["O", 0.5901, 0.7542, 0.6084], ["O", 0.3395, 0.6476, 0.966], ["O", 0.0058, 0.3905, 0.8278], ["Nb", 0.2877, 0.3363, 0.7877], ["Ta", 0.855, 0.5101, 0.634], ["O", 0.9961, 0.4531, 0.8831], ["Ta", 0.6133, 0.6173, 0.6772], ["Nb", 0.4794, 0.8385, 0.7709], ["O", 0.3281, 0.3422, 0.9212], ["Nb", 0.7222, 0.9277, 0.7215], ["O", 0.0059, 0.1471, 0.9216], ["O", 0.1196, 0.8215, 0.8668], ["O", 0.5186, 0.8997, 0.7105], ["O", 0.8332, 0.1486, 0.9666], ["Ta", 0.5322, 0.3579, 0.7394], ["O", 0.1182, 0.3421, 0.779], ["O", 0.985, 0.4995, 0.6081], ["Nb", 0.6545, 0.3202, 0.9216], ["O", 0.6813, 0.3394, 0.6082], ["O", 0.7162, 0.8138, 0.6909], ["O", 0.9842, 0.6382, 0.7164], ["O", 0.4737, 0.0721, 0.8208], ["O", 0.6786, 0.9958, 0.9167], ["O", 0.5642, 0.8893, 0.8062], ["O", 0.5068, 0.0321, 0.6072], ["O", 0.9149, 0.3869, 0.7448], ["O", 0.6606, 0.3378, 0.9634], ["Nb", 0.3427, 0.0657, 0.7948], ["O", 0.0406, 0.5848, 0.7847], ["O", 0.5061, 0.4854, 0.6063], ["O", 0.0098, 0.5052, 0.965], ["O", 0.2193, 0.6744, 0.8305], ["O", 0.6722, 0.5148, 0.9188], ["Ta", 0.8304, 0.0104, 0.9412], ["O", 0.8934, 0.5662, 0.8392], ["Ta", 0.4103, 0.5731, 0.6233], ["O", 0.4865, 0.1496, 0.9201], ["O", 0.9783, 0.7799, 0.7625], ["O", 0.3513, 0.8409, 0.9174], ["O", 0.3774, 0.9413, 0.7687], ["O", 0.6972, 0.8537, 0.9661], ["O", 0.8004, 0.1574, 0.6101], ["Ta", 0.3896, 0.2569, 0.6713], ["O", 0.6027, 0.9985, 0.6577], ["O", 0.3172, 0.4775, 0.8138], ["O", 0.2506, 0.6926, 0.6931], ["O", 0.839, 0.6749, 0.9668], ["O", 0.7272, 0.4947, 0.7558], ["Ta", 0.0134, 0.4893, 0.925], ["O", 0.681, 0.0612, 0.7535], ["O", 0.1823, 0.8436, 0.9659], ["O", 0.4341, 0.4472, 0.6591], ["Nb", 0.1812, 0.1739, 0.9378], ["Ta", 0.587, 0.0012, 0.8403], ["Nb", 0.329, 0.9692, 0.9395], ["O", 0.1926, 0.3322, 0.9663], ["Nb", 0.8633, 0.3918, 0.8552], ["O", 0.6102, 0.7933, 0.7494], ["O", 0.9129, 0.9823, 0.7342], ["Nb", 0.1419, 0.9794, 0.6307], ["O", 0.4957, 0.5134, 0.9659], ["Ta", 0.6532, 0.1584, 0.6339], ["Nb", 0.8367, 0.6851, 0.9287]]}, "definitions": "The barrier for holes is the channel's valence edge less the insulator's, and that for electrons is the insulator's conduction edge less the channel's. By our own rule, the glass's valence edge passes over one filled level for every 20 anions, which in oxides usually puts it 0.2 to 0.7 eV under the highest, and with nitrogen can put it further. Its conduction edge passes over up to as many empty levels that are spread over fewer than ten atoms.", "run_times": ["r²SCAN and HSE06 on the channel's crystal (8 atoms): 8 s on 16 vCPUs (Intel Xeon).", "melt, quench and vibrations of the glass with PET-MAD, 6 runs (98 atoms): 1,903 to 2,252 s each on 4 vCPUs (AMD EPYC).", "r²SCAN relaxation of the glass in the DFT code, 6 runs (98 atoms): 242 to 1,054 s each on 16 vCPUs (AMD EPYC, Intel Xeon).", "levels of the glass in the DFT code, once with HSE06 and twice with dielectric-dependent PBE0, 6 runs (98 atoms): 221 to 472 s each on 16 vCPUs (AMD EPYC, Intel Xeon).", "melt and quench of the insulator on the channel with PET-MAD, 10 runs (278 atoms): 1,050 to 1,854 s each on 16 vCPUs (AMD EPYC).", "r²SCAN relaxation of the stack in the DFT code, 10 runs (374 atoms): 316 to 872 s each on 16 vCPUs (Intel Xeon)."]}